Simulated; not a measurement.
{"formula": "Ba4CaPa3O12", "space_group": "Im-3m", "property": "magnetic ground state among collinear orders", "method": {"name": "r²SCAN", "program": "dft", "known_error": "On compounds of Ce, Yb and the actinides in our tests, it told rightly whether a magnet has a net moment or is an antiferromagnet in 29 of 41, and gave moments to 30 of 43 that have no magnetic order. Its competing phases and elements may have used any of our builds. Put on one zero, their energies agreed within 0.13 meV per atom in nine of ten, but about one magnetic run in fifty ended in another state."}, "notes": ["The moments are spins alone, and a site's is that within a sphere whose radius is about 0.4 of its atom's shortest bond.", "The values with spin–orbit coupling rest on a further run, with no atom moved and the spins started along c. All the others leave it out.", "The polarisation is averaged over about 0.1 eV.", "Few compounds of Pa have been made, so a missing competing phase is likelier than usual.", "r²SCAN can give a metal moments that are too large, or that the real one lacks, and can choose the wrong order."], "caution": "Some of these results are doubtful; see the notes after them.", "structure": {"cell": {"a": 8.876}, "sites": [["Ba", "8c", 0.25, 0.25, 0.25], ["Ca", "2a", 0, 0, 0], ["Pa", "6b", 0, 0.5, 0.5], ["O", "12d", 0.25, 0, 0.5], ["O", "12e", 0.2615, 0, 0]], "relaxed_in": "r²SCAN", "starting_structure": "a calculated one from the Alexandria database"}, "values": {"magnetic_order": "ferrimagnetic", "kind_of_order_is_decided_in_this_method": false, "net_moment_μB_per_formula_unit": 0.33, "magnetisation_T": 0.011, "site_moments_μB": {"Pa": [0.24, -0.24]}, "spin_polarisation_at_fermi_level_percent": 33, "with_spin_orbit": {"sizes_of_spin_moments_μB": {"Pa": 0.21}, "net_spin_moment_μB_per_formula_unit": 0.29}, "without_it_on_the_same_k_points": {"sizes_of_spin_moments_μB": {"Pa": 0.24}, "net_spin_moment_μB_per_formula_unit": 0.33}, "list_of_orders": [{"order": "the ground state's order (spins opposed in 2/3 of the Pa–Pa pairs at 4.44 Å)", "energy_meV_per_magnetic_atom": -0.2}, {"order": "parallel spins", "energy_meV_per_magnetic_atom": 0}, {"order": "spins opposed in all of the Pa–Pa pairs at 4.44 Å", "energy_meV_per_magnetic_atom": 7.8}, {"order": "spins opposed in 1/3 of the Pa–Pa pairs at 4.44 Å", "energy_meV_per_magnetic_atom": 8.1}]}, "ground_state": {"method": "r²SCAN", "program": "dft", "energy_above_hull_meV_per_atom": 20}, "notes_on_the_results": {"notes": ["By their coarse meshes of k-points, the list's energies can be several meV off.", "The magnetic order is undecided, since the lowest states are too close to rank with confidence. One of them has a net moment of 1.0 μB per formula unit, and the values are for another. Spins are opposed in 2/3 of the Pa–Pa pairs at 4.44 Å and in 2/3 at 6.28 Å. The pairs that O bridges at over 140° are Pa–O–Pa at 4.44 Å (180°), 2/3 opposed.", "This is the lowest state found from 13 collinear starts. The list's distances and energies, per Pa, are from rougher runs with fewer k-points, on the structure relaxed from parallel spins. With the full k-points, and relaxed only where that promised a gain, this state lies 0.2 meV per Pa below parallel spins. Relaxing this order promised next to no gain, so its structure is the one to which the parallel start relaxed. The list leaves out the state without moments, which lies at +54.", "The ground state's Fermi level lies less than 0.1 eV above a gap of about 3.6 eV, with 1 electron between them for every 20 atoms, and about 0.2 eV below a gap of about 0.4 eV, with 2 holes between them for every 20 atoms. A functional without exact exchange, or a high symmetry, can spread out a carrier that the real crystal traps. It isn't a half-metal: the minority spin has a gap of 3.57 eV, but the Fermi level lies 0.09 eV above it. r²SCAN puts the filled 5f levels of protactinium too high and the empty ones too low, which can close a gap, and then makes its magnetic order and spin polarisation unreliable. Such salts are usually insulators, so the real crystal may well have a gap."]}}